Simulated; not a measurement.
{"formula": "Pb2ScTaO6", "space_group": "Fm-3m", "property": "Seebeck coefficient against doping and temperature", "of": {"carriers": "holes"}, "method": {"name": "Boltzmann equation at a constant relaxation time, on r²SCAN's bands with spin–orbit coupling", "program": "The DFT code and BoltzTraP2 26.3.1", "known_error": "In our only tests with gaps over 1 eV in r²SCAN, on three oxides and TiCoSb, whose gaps reach 2.2 eV, it fell short of all 14 measured coefficients, typically by a third."}, "notes": ["BoltzTraP2 interpolated the bands from 110 k-points that symmetry leaves distinct, and misses further points near the edges by about 2 meV.", "Each mass is that of one parabolic band with as many holes and the same conductivity or Seebeck coefficient.", "While one sign of carrier conducts, the coefficient depends on how the relaxation time changes with energy, and not on its length. The second set of values has scattering in proportion to the density of states, which in doped crystals missed measurements by more, nearly always falling short, and sometimes had the wrong sign.", "Doping only moves the Fermi level in the static crystal's bands, which is crude at 10²¹ per cm³. Phonon drag and polarons are left out, and whether the crystal can be so doped or so heated isn't calculated.", "The remaining notes are on the crystal's structure and ground state.", "A real form can lie above another if it is made at high pressure or temperature. DFT can also misrank two forms, as r²SCAN puts rutile above anatase, and hcp Co above bcc.", "In a wide-gap oxide of Ti, V, Nb, Ta, Mo or W, the gap in r²SCAN is typically 0 to 15% below the measured edge of absorption, by our tests.", "With spin–orbit coupling a gap in r²SCAN is usually too narrow, so it needn't be nearer the real one than the gap without."], "caution": "Some of these results are doubtful; see the notes after them.", "values": {"net_doping_per_cm3": [1e+18, 1e+19, 1e+20, 1e+21], "seebeck_coefficient_microvolt_per_K": {"300 K": [532, 338, 172, 116], "600 K": [721, 524, 336, 189], "900 K": [811, 613, 417, 236]}, "seebeck_coefficient_with_scattering_by_density_of_states_microvolt_per_K": {"300 K": [458, 263, 87, -36], "600 K": [583, 385, 193, 40], "900 K": [668, 470, 275, 104]}, "conductivity_over_relaxation_time_1e18_per_ohm_m_s": {"300 K": [0.049, 0.49, 4.3, 25], "600 K": [0.029, 0.29, 2.8, 22], "900 K": [0.022, 0.22, 2.2, 20]}, "fermi_level_below_the_valence_band_top_eV": {"300 K": [-0.09, -0.03, 0.04, 0.14], "600 K": [-0.28, -0.16, -0.04, 0.1], "900 K": [-0.5, -0.32, -0.14, 0.05]}, "conductivity_mass_in_electron_masses": {"300 K": [0.57, 0.58, 0.65, 1.1], "600 K": [0.96, 0.96, 1.0, 1.3], "900 K": [1.3, 1.3, 1.3, 1.4]}, "seebeck_mass_in_electron_masses": {"300 K": [1.4, 1.4, 1.6, 4.3], "600 K": [2.9, 2.9, 3.1, 4.4], "900 K": [3.9, 3.9, 4.0, 4.3]}, "highest_power_factor_over_relaxation_time_1e10_W_per_m_K2_s": {"300 K": 34, "600 K": 80, "900 K": 110}, "doping_at_that_power_factor_per_cm3": {"300 K": 1e+21, "600 K": 1e+21, "900 K": 1e+21}, "seebeck_coefficient_at_that_power_factor_microvolt_per_K": {"300 K": 116, "600 K": 189, "900 K": 236}, "gap_of_these_bands_eV": 2.66}, "structure": {"cell": {"a": 8.132}, "sites": [["Pb", "8c", 0.25, 0.25, 0.25], ["Sc", "4a", 0, 0, 0], ["Ta", "4b", 0.5, 0.5, 0.5], ["O", "24e", 0.2563, 0, 0]], "relaxed_in": "r²SCAN", "starting_structure": "a calculated one from the Materials Project"}, "ground_state": {"method": "r²SCAN", "program": "dft", "energy_above_hull_meV_per_atom": 37, "magnetic_order": "none"}, "notes_on_the_results": {"notes": ["The bands have a gap of 2.66 eV, against a gap of 3.07 eV without spin–orbit coupling.", "Within 0.3 eV of their top, the valence bands have maxima at X (3 valleys), at X (3 valleys, 0.13 eV lower), at Γ (one valley, 0.16 eV lower) and at Γ (one valley, 0.18 eV lower). Valleys with a barrier of under 15 meV between them count as one.", "The highest power factor is sought among the dopings of 10¹⁷ to 10²¹ per cm³ that give the coefficient the carriers' own sign, and leave the Fermi level within 0.5 eV of the gap. At 300, 600 and 900 K it is still rising at one of those limits.", "The remaining notes are on the crystal's structure and ground state.", "Another structure of this formula, one from our own calculations in space group R3, lies 25 meV per atom below the crystal."]}, "run_times": {"this_property": ["r²SCAN+SOC single point with band energies (10 atoms, 4×4×4 k-mesh, bands at 20 k-points): 8 s on 4 vCPUs (AMD EPYC).", "r²SCAN+SOC single point with band energies, 2 runs (10 atoms, 4×4×4 k-mesh): 6 s (bands at 29 k-points) and 11 s (bands at 93 k-points) on 16 vCPUs (AMD EPYC).", "BoltzTraP2, band interpolation and Boltzmann transport (10 atoms, 10 bands, 110 irreducible k-points): 7 s on 4 vCPUs (AMD EPYC).", "BoltzTraP2, band interpolation and search for valleys (10 atoms, 10 bands, 110 irreducible k-points): 3 s on 4 vCPUs (AMD EPYC).", "Together these used 5.7 vCPU-minutes."]}}